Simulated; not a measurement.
{"conductor": "Al (fcc)", "boundary": "Σ5 (210)[001] symmetric tilt boundary", "disorientation_deg": 36.9, "guest": "Mg", "series": ["The resistance that guests add to the Σ5 (210)[001] symmetric tilt boundary of Al (fcc)", "The resistance that Mg adds to conductors' grain boundaries"], "method": "Landauer transmission at zero bias between two semi-infinite perfect crystals, from plane-wave PAW DFT in our DFT code, in r²SCAN, PBEsol and LAK (the meta-GGA of Lebeda, Aschebrock and Kümmel), all on one structure. The junction's potential comes from a slab of 57 atoms, with about 15 Å or more of each crystal, k-points that span 38 Å or more, a Gaussian smearing of 0.1 eV and no search for lower electronic states. Each crystal's potential comes from a bulk run of its own. The plane waves fade out smoothly around 300 eV in r²SCAN, 300 eV in PBEsol and 570 eV in LAK. The conductance per area, G, is averaged over the electrons' energies at 300 K, with the atoms at rest, and is summed over 1,519 inequivalent k-points in r²SCAN, which the program refined. With G₁ and G₂ the perfect crystals' ballistic conductances, the specific resistance is 1/G − (1/G₁ + 1/G₂)/2, a formula that takes the arriving electrons' directions to be randomised. 1 fΩ m² is 10⁻¹⁵ Ω m². Those sizes and methods are of the cell with 5.61 guests per nm². The clean boundary has the same cutoffs, in its own repeat.", "structure_found_by": "The clean boundary is flat, ordered and at 0 K. 1,592 trials on interatomic potentials, ranked by the learned potential PET-MAD, proposed its forms. r²SCAN relaxed the best in a periodic bicrystal, whose boundaries are about 15 Å apart, and this is the lowest that ended soundly, or the simplest that ties with it. It was then set between two perfect crystals at r²SCAN's lattice, which were held at the offset of that bicrystal's grains, and r²SCAN relaxed the 21 Å between them again, in a slab with about 7 Å or more of each. At 1.12 guests per nm², a learned potential proposed the guest's sites, r²SCAN relaxed 6 of them, and the lowest sound one was taken. Each denser cell starts from that site in a smaller repeat, with no new search, so it needn't be the lowest form at its coverage, and whether it would form wasn't calculated. Every cell was relaxed as a bicrystal with guests at one of its two boundaries, whose grains could part and slide, and then between perfect crystals as the clean one was. The guests are an ordered array, and not a random one. The dilute guest had no moment over 0.1 μB, so no cell has spin.", "tests": "On 15 ordered grain boundaries in 11 conductors, 25 Å of each crystal in the slab changed the resistance by at most 0.5%. Relaxing a region about 10 Å thicker around each of those boundaries changed its resistance by at most 2%. As a second code, SIESTA with TBtrans repeated 200 of our smaller ordered boundaries in PBEsol, on the same structures and by the same formula. Of those, 95 had a guest, and 183 were drawn at random. It gave no result on 2 more. Our DFT code's whole resistance differed from SIESTA's by a median 1.3%, and by at most 20%. In seven null tests, in which the guest was the host's own atom in a shaken supercell, the resistance came within 1.5% of the clean boundary's, and our margin for a real change is twice that. Without the refined run, what the guests add in the main method moved by a median 0.2% of the clean boundary's resistance, and by at most 3%, in 51 cells of 19 cases. A null test at copper's coherent twin was then 3.6% off, so without that run the margin is 7% at a boundary that reflects under a tenth.", "lab_check": "We found no usable measurement of what a known amount of an impurity adds to a boundary's resistance. On elemental metals' clean boundaries this method missed its lab check, as in earlier studies, since real polycrystals resisted up to several times as much.", "the_dilute_site": {"about": "In r²SCAN, PBEsol and RPBE, on r²SCAN's structures, scaled to each method's lattice, at a fixed length and at 0 K. A negative energy favours the boundary over the guest's lowest site in the bulk. In 20 tests, twice the area moved such an energy by about 0.04 eV on average (3 to 6% of the mean size), and by 0.2 eV at most. The lab check above isn't of these energies.", "sort": "in place of Al", "distance_from_the_boundary's_plane_A": 0.01, "segregation_energy_eV": {"r²SCAN": -0.41, "PBEsol": -0.33, "RPBE": -0.34}}, "by_coverage": [{"guests_per_nm2": 1.12, "guests'_spacing_along_their_rows_and_between_those_A": [8.9, 10.0], "doubts": ["Some of these results are doubtful; see the notes after them."], "results": {"r²SCAN": {"specific_resistance_fOhm_m2": 0.481, "conductance_per_fOhm_m2": 0.8412, "perfect_crystal's_ballistic_conductance_per_fOhm_m2": 1.41, "percent_of_channels_reflected": 40.4, "program's_estimate_of_the_k_sum's_error_in_the_conductance_percent": 0.8}, "PBEsol": {"specific_resistance_fOhm_m2": 0.427, "conductance_per_fOhm_m2": 0.9116, "perfect_crystal's_ballistic_conductance_per_fOhm_m2": 1.49, "percent_of_channels_reflected": 38.9, "program's_estimate_of_the_k_sum's_error_in_the_conductance_percent": 0.7}, "LAK": {"specific_resistance_fOhm_m2": 0.495, "conductance_per_fOhm_m2": 0.821, "perfect_crystal's_ballistic_conductance_per_fOhm_m2": 1.38, "percent_of_channels_reflected": 40.7, "program's_estimate_of_the_k_sum's_error_in_the_conductance_percent": 0.8}}, "clean_boundary's_specific_resistance_fOhm_m2": {"r²SCAN": 0.437, "PBEsol": 0.386, "LAK": 0.45}, "added_resistance_fOhm_m2": {"r²SCAN": 0.044, "PBEsol": 0.041, "LAK": 0.046}, "added_as_percent_of_the_clean": {"r²SCAN": 10, "PBEsol": 11, "LAK": 10}, "agreement": "All 3 methods with a value have it raise the resistance, by 10% to 11%.", "in_r²SCAN": {"guest's_neighbours_within_1.25_times_its_shortest_bonds_A": {"Al": [3.0, 3.0, 3.0, 3.0, 3.01, 3.01, 3.01, 3.01, 3.01, 3.01, 3.05, 3.05]}, "widening_over_the_clean_boundary_A": 0.03, "grains'_slide_from_the_start_A": 0.01, "largest_change_in_a_distance_under_3.5_A_from_the_start_A": 0.03, "guest's_Bader_charge_e": "left out, as the program doubted its basins"}, "notes_on_the_results": {"doubts": ["In r²SCAN and PBEsol and LAK this cell or the clean one lacks the second, refined self-consistent run, so their difference is less sure."]}}, {"guests_per_nm2": 2.8, "guests'_spacing_along_their_rows_and_between_those_A": [4.9, 7.3], "doubts": ["Some of these results are doubtful; see the notes after them."], "results": {"r²SCAN": {"specific_resistance_fOhm_m2": 0.554, "conductance_per_fOhm_m2": 0.7924, "perfect_crystal's_ballistic_conductance_per_fOhm_m2": 1.41, "percent_of_channels_reflected": 43.9, "program's_estimate_of_the_k_sum's_error_in_the_conductance_percent": 0.7}, "PBEsol": {"specific_resistance_fOhm_m2": 0.494, "conductance_per_fOhm_m2": 0.8592, "perfect_crystal's_ballistic_conductance_per_fOhm_m2": 1.49, "percent_of_channels_reflected": 42.4, "program's_estimate_of_the_k_sum's_error_in_the_conductance_percent": 0.7}, "LAK": {"specific_resistance_fOhm_m2": 0.572, "conductance_per_fOhm_m2": 0.7722, "perfect_crystal's_ballistic_conductance_per_fOhm_m2": 1.38, "percent_of_channels_reflected": 44.2, "program's_estimate_of_the_k_sum's_error_in_the_conductance_percent": 0.7}}, "clean_boundary's_specific_resistance_fOhm_m2": {"r²SCAN": 0.437, "PBEsol": 0.386, "LAK": 0.45}, "added_resistance_fOhm_m2": {"r²SCAN": 0.117, "PBEsol": 0.108, "LAK": 0.123}, "added_as_percent_of_the_clean": {"r²SCAN": 27, "PBEsol": 28, "LAK": 27}, "agreement": "All 3 methods with a value have it raise the resistance, by 27% to 28%.", "in_r²SCAN": {"guest's_neighbours_within_1.25_times_its_shortest_bonds_A": {"Al": [3.0, 3.0, 3.0, 3.0, 3.01, 3.01, 3.02, 3.02, 3.03, 3.03, 3.06, 3.06]}, "widening_over_the_clean_boundary_A": 0.19, "grains'_slide_from_the_start_A": 0.0, "largest_change_in_a_distance_under_3.5_A_from_the_start_A": 0.1, "guest's_Bader_charge_e": "left out, as the program doubted its basins"}, "notes_on_the_results": {"doubts": ["In r²SCAN and PBEsol and LAK this cell or the clean one lacks the second, refined self-consistent run, so their difference is less sure."]}}, {"guests_per_nm2": 5.61, "guests'_spacing_along_their_rows_and_between_those_A": [4.0, 4.5], "doubts": ["Some of these results are doubtful; see the notes after them."], "results": {"r²SCAN": {"specific_resistance_fOhm_m2": 0.699, "conductance_per_fOhm_m2": 0.7103, "perfect_crystal's_ballistic_conductance_per_fOhm_m2": 1.41, "percent_of_channels_reflected": 49.7, "program's_estimate_of_the_k_sum's_error_in_the_conductance_percent": 0.6}, "PBEsol": {"specific_resistance_fOhm_m2": 0.631, "conductance_per_fOhm_m2": 0.7692, "perfect_crystal's_ballistic_conductance_per_fOhm_m2": 1.49, "percent_of_channels_reflected": 48.5, "program's_estimate_of_the_k_sum's_error_in_the_conductance_percent": 0.6}, "LAK": {"specific_resistance_fOhm_m2": 0.73, "conductance_per_fOhm_m2": 0.6886, "perfect_crystal's_ballistic_conductance_per_fOhm_m2": 1.38, "percent_of_channels_reflected": 50.3, "program's_estimate_of_the_k_sum's_error_in_the_conductance_percent": 0.6}}, "clean_boundary's_specific_resistance_fOhm_m2": {"r²SCAN": 0.437, "PBEsol": 0.386, "LAK": 0.45}, "added_resistance_fOhm_m2": {"r²SCAN": 0.263, "PBEsol": 0.245, "LAK": 0.28}, "added_as_percent_of_the_clean": {"r²SCAN": 60, "PBEsol": 63, "LAK": 62}, "agreement": "All 3 methods with a value have it raise the resistance, by 60% to 63%.", "in_r²SCAN": {"guest's_neighbours_within_1.25_times_its_shortest_bonds_A": {"Al": [2.97, 2.97, 3.01, 3.01, 3.01, 3.01, 3.05, 3.05, 3.05, 3.05, 3.15, 3.15]}, "widening_over_the_clean_boundary_A": 0.25, "grains'_slide_from_the_start_A": 0.01, "largest_change_in_a_distance_under_3.5_A_from_the_start_A": 0.12, "guest's_Bader_charge_e": "left out, as the program doubted its basins"}, "notes_on_the_results": {"doubts": ["In r²SCAN and PBEsol and LAK this cell or the clean one lacks the second, refined self-consistent run, so their difference is less sure."]}}], "the_boundary": {"about": "In r²SCAN, for the clean boundary in the periodic bicrystal. A bond joins atoms within 3.41 Å. An atom is disturbed if its neighbours lie, as a root mean square, over a tenth of the shortest bond from their places in either grain.", "lattice_constants_A": [3.995, 3.995, 3.995], "energy_J_m2": 0.65, "excess_volume_A3_per_A2": 0.49, "repeat's_area_A2": 17.8, "the_boundary's_plane_is": "a mirror", "disturbed_atoms_per_nm2": 28.0, "net_bonds_missing_per_nm2": 16.8, "shortest_distances_A": {"bicrystal": {"Al–Al": 2.54}, "bulk": {"Al–Al": 2.82}}}, "structure_at_5.61_guests_per_nm2": {"guest's_place_among_the_atoms_between_counted_from_0": 11, "repeat_in_the_plane_A": [[3.9947, 0.0, 0.0], [-1.9973, 4.4662, 0.0]], "lower_crystal": {"fills_the_heights_below_A": 4.304, "vectors_A": [[-3.9947, 0.0, 0.0], [-1.9973, -4.4662, 0.0], [-1.9973, -1.7865, 0.8932]], "atoms_A": [["Al", -0.001, -0.008, 7.43]]}, "atoms_between_A": [["Al", -0.001, 0.88, 4.771], ["Al", -0.001, 3.557, 5.66], ["Al", 1.996, 1.763, 6.544], ["Al", -1.999, 4.441, 7.441], ["Al", -0.001, 2.654, 8.348], ["Al", 1.996, 0.861, 9.242], ["Al", 1.996, 3.542, 10.139], ["Al", -0.002, 1.769, 11.014], ["Al", -0.002, 4.435, 11.958], ["Al", 1.996, 2.662, 12.841], ["Al", -0.002, 0.879, 13.644], ["Mg", -0.002, 3.537, 14.979], ["Al", -0.002, 0.879, 16.314], ["Al", 1.995, 2.662, 17.117], ["Al", -0.002, 4.434, 17.999], ["Al", -0.003, 1.768, 18.943], ["Al", 1.995, 3.541, 19.819], ["Al", 1.995, 0.86, 20.716], ["Al", -0.003, 2.653, 21.609], ["Al", 1.995, 4.44, 22.517], ["Al", 1.994, 1.761, 23.413], ["Al", -0.003, 3.555, 24.298], ["Al", -0.003, 0.877, 25.187]], "upper_crystal": {"fills_the_heights_above_A": 25.654, "vectors_A": [[3.9947, 0.0, 0.0], [1.9973, 4.4662, 0.0], [1.9973, 1.7865, 0.8932]], "atoms_A": [["Al", -0.003, -0.01, 22.527]]}}, "run_times": ["r²SCAN relaxation between two leads, in our DFT code, 2 runs (39 atoms): 9 to 28 s each on 16 vCPUs (AMD EPYC, AMD EPYC 9755).", "r²SCAN relaxation of a bicrystal and its third vector, in our DFT code, 2 runs (160 atoms): 8 to 12 s each on one H100.", "r²SCAN relaxation between two leads, in our DFT code (195 atoms): 13 s on one H100.", "r²SCAN transmission in our DFT code (285 atoms): 159 s on one H100.", "PBEsol transmission in our DFT code, 2 runs (114 to 285 atoms): 339 to 3,906 s each on 32 vCPUs (AMD EPYC, Intel Xeon).", "LAK transmission in our DFT code, 2 runs (114 to 285 atoms): 2,612 to 16,562 s each on 32 vCPUs (AMD EPYC, Intel Xeon).", "r²SCAN transmission in our DFT code, 2 runs (57 atoms): 343 to 646 s each on 16 vCPUs (AMD EPYC 9755, Intel Xeon).", "PBEsol transmission in our DFT code, 2 runs (57 atoms): 392 to 579 s each on 16 vCPUs (Intel Xeon, Intel Xeon 6975P-C).", "LAK transmission in our DFT code, 2 runs (57 atoms): 260 to 920 s each on 16 vCPUs (AMD EPYC 9755, AMD EPYC 9R45).", "r²SCAN relaxation of a bicrystal and its third vector, in our DFT code, 4 runs (32 to 64 atoms): 10 to 36 s each on 16 vCPUs (AMD EPYC, Intel Xeon, Intel Xeon 6975P-C).", "r²SCAN relaxation between two leads, in our DFT code (78 atoms): 37 s on 32 vCPUs (AMD EPYC 9755).", "r²SCAN transmission in our DFT code (114 atoms): 695 s on 32 vCPUs (AMD EPYC 9755)."]}